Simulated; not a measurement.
{"step": "CH2NH* → CH2* + NH*", "face": "NiSi(111)", "about": "Part of a network of reactions for the thermal atomic layer deposition of NiSi on itself. The slab was cut from the crystal at rev-vdW-DF2's lattice (a = 5.156, b = 3.364, c = 5.600 Å), and is 8.2 Å thick, with its lowest 57% of atoms held and Ni and Si outermost. In rev-vdW-DF2 it had the lowest surface energy, by only 1 to 3%, of 39 endings of 9 low-index faces that aren't polar, each in its smallest cell, at chemical potentials midway between those of the film's equilibria with its two neighbouring solids. In rev-vdW-DF2's tests of this slab with Cl, CO and an adatom, a finer k-mesh than the energies' moved an energy of adsorption by up to 0.01 eV (0.8%), a wider cell (where the site was the same) by 0.009 eV (0.7%), and more held layers by 0.03 eV (2.3%), where the percentages are of those energies' mean size.", "method": "Plane-wave PAW DFT in our DFT code. rev-vdW-DF2 made the structures and vibrations, from starts that learned potentials proposed, and r²SCAN+rVV10, optB88-vdW and RPBE are single points on those structures. optB88-vdW is close kin to rev-vdW-DF2, so their agreement shows little, and RPBE has no dispersion, so it binds large fragments too weakly. A star marks what is adsorbed. Each fragment is alone in its cell on a clean face, where a film that grows is crowded and rough. Energies are electronic, with no zero-point energy unless they say so. The slab is Ni42Si48, with its lowest 51 atoms held, in a cell of 1.16 nm² by 25 Å, with a dipole correction. Its k-mesh is 2×2 shifted for structures and 3×3 shifted for energies, which are extrapolated from a Gaussian smearing of 0.2 eV. Each energy had a search for lower electronic states. rev-vdW-DF2's also tested for a magnet, and the other methods have spin only where it found one. Wavenumbers are with the slab held still, so by the reduced mass the stretch of a bond to one of its atoms is too low, by up to about half where that atom is much the lighter. Reactants and products are each at their lowest found, and apart, from runs that aren't among those timed here. Free molecules and solids were relaxed in rev-vdW-DF2 too, in cells and meshes of their own, and each method has one cutoff for them and the slab. Atoms count as bonded within 1.22 times the sum of their covalent radii plus 0.1 Å, and hollows of different stacking aren't told apart.", "search": "The learned potential PET-MAD began 18 scans and 40 guesses with the bonds half made, and refined the lowest, which it also tried at 24 other places. Another learned potential climbed from 32 copies of the lowest tops. DFT tried 1 of the lowest paths, and a lower one may exist. Moves between sites and conformers are taken to be faster than the step. One calculator jumped between all these structures, which is the likely cause of any warning on its trajectory's energy.", "known_errors": ["Against 15 barriers of small molecules on Ru, Rh, Ir and NiAl, derived from measurements (three are those of functionals that match molecular beams, one of them RPBE), the mean absolute error was 0.41 eV (46% of the mean size) in rev-vdW-DF2, 0.50 (55%) in r²SCAN+rVV10, 0.35 (39%) in optB88-vdW and 0.16 (18%) in RPBE. On average rev-vdW-DF2 put the 7 from the gas 0.56 eV (77%) too low, the 5 splittings on the surface 0.29 eV (31%) too low and the 3 recombinations 0.28 eV (22%) too high. In rev-vdW-DF2, 29 differences between them of over 0.2 eV (0.87 on average) were 58% off, and 86% had the right sign. So rev-vdW-DF2 missed our pass mark (0.2 eV and 25%, with differences under 50% off and 85% right in sign). RPBE met it. Trends between faces are barely tested. No measured case had a halogen, a precursor or a large ligand, or was on Mo or a silicide.", "A random 162 steps were searched again on PET-MAD alone, about three times as hard and from another seed. In rev-vdW-DF2 its top was over 0.1 eV lower (about 14% of a typical barrier) in 24, and that much higher in 11. Only 10 of the lower ones were converged saddles that lead to the products, and those were at most 0.5 eV lower.", "As a test of the program alone, VASP made r²SCAN+rVV10 single points on the same structures for 1099 steps of smaller fragments without spin. Its barriers differed from our DFT code's by a mean 0.004 eV (0.6% of their mean size), and by at most 0.03."], "outcome": "The top is a saddle that was converged on DFT's forces, with a negative curvature along its mode. DFT relaxations from its two sides gave the structures before and after it. Those could stop at 0.05 eV/Å, so either may be a shelf and no true minimum.", "top_above_the_reactants_eV": {"rev-vdW-DF2": 1.16, "r²SCAN+rVV10": 1.14, "optB88-vdW": 1.08, "RPBE": 1.14, "range": "0.08 eV, 7% of their mean size (0.08 eV without RPBE)"}, "top_above_the_free_molecule_eV": {"rev-vdW-DF2": -1.28, "r²SCAN+rVV10": -1.64, "optB88-vdW": -1.32, "RPBE": -0.56, "range": "1.08 eV, 90% of their mean size (0.36 eV without RPBE)", "signs": "agree"}, "reaction_energy_eV": {"rev-vdW-DF2": -0.3, "r²SCAN+rVV10": -0.43, "optB88-vdW": -0.35, "RPBE": -0.25, "range": "0.18 eV, 54% of their mean size (0.13 eV without RPBE)", "signs": "agree"}, "rates": {"about": "By transition-state theory, at kT/h over the highest in free energy of the top and the two sides, with no tunnelling, diffusion or count of equivalent paths. Where two fragments meet, a constant is per site, and is to be multiplied by both coverages. The adsorbate's atoms vibrate harmonically on a rigid slab, with imaginary modes and those under 50 cm⁻¹ raised to that, which understates the entropy of what is loosely bound.", "°C": [200, 300, 400], "forward": {"rev-vdW-DF2_zero_point_change_to_the_top_eV": -0.14, "rev-vdW-DF2_prefactor_over_the_top_at_300_°C_per_s": "2.4e+13", "log10_rate_constant_per_s": {"rev-vdW-DF2": [2.3, 4.4, 5.8], "r²SCAN+rVV10": [2.6, 4.6, 6.0], "optB88-vdW": [3.3, 5.1, 6.5], "RPBE": [2.6, 4.6, 6.0], "range": [1.0, 0.7, 0.7], "range_without_RPBE": [1.0, 0.7, 0.7]}}, "backward": {"rev-vdW-DF2_zero_point_change_to_the_top_eV": -0.06, "rev-vdW-DF2_prefactor_over_the_top_at_300_°C_per_s": "1.6e+13", "log10_rate_constant_per_s": {"rev-vdW-DF2": [-1.8, 0.9, 2.8], "r²SCAN+rVV10": [-2.9, 0.0, 2.0], "optB88-vdW": [-1.4, 1.2, 3.0], "RPBE": [-1.0, 1.5, 3.3], "range": [1.9, 1.5, 1.3], "range_without_RPBE": [1.5, 1.2, 1.0]}}, "from_the_gas": {"about": "Of an ideal gas that is trapped at every collision, and then either leaves or takes this step, on 15 sites a nm².", "collisions_per_site_and_s_at_10_Pa": [15000.0, 14000.0, 13000.0], "log10_chance_per_collision": {"rev-vdW-DF2": [0.0, 0.0, 0.0], "r²SCAN+rVV10": [0.0, 0.0, 0.0], "optB88-vdW": [0.0, 0.0, 0.0], "RPBE": [0.0, -0.1, -0.3], "range": [0.0, 0.1, 0.3], "range_without_RPBE": [0.0, 0.0, 0.0]}}}, "in_rev-vdW-DF2": {"apart": {"CH2NH*": "C to 1 Si; N to 2 Si", "CH2*": "C to 2 Si", "NH*": "N to 2 Si"}, "along_the_path": {"before": {"eV_against_the_top_on_the_structures_mesh": -1.15, "parting_C1–N4_Å": 1.51, "bonded": "C to 1 Si; N to 2 Si"}, "top": {"eV_against_the_top_on_the_structures_mesh": 0.0, "parting_C1–N4_Å": 2.4, "bonded": "C to 1 Si; N to 2 Si"}, "after": {"eV_against_the_top_on_the_structures_mesh": -0.76, "parting_C1–N4_Å": 4.25, "bonded": "C to 1 Ni and 1 Si; N to 2 Si"}}, "at_the_top": {"bonds_to_the_slab_Å": {"C1–Si(s)": [1.83], "N4–Si(s)": [1.81, 1.82]}, "own_bonds_Å": {"C1–H2": 1.09, "C1–H3": 1.1, "N4–H5": 1.03}, "bader_charge_e": -1.97, "bader_charges_e": {"C1": -0.76, "H2": 0.06, "H3": 0.06, "N4": -1.7, "H5": 0.37}, "work_function_eV": {"clean": 4.92, "with_it": 4.5}, "moment_of_the_cell_μB": 0.31, "largest_move_of_a_slab_atom_Å": 0.17, "wavenumbers_cm-1": "270i 157 205 399 499 530 602 644 675 766 967 1327 3012 3112 3336", "structure_Å": "C1 0.00 0.00 1.68; H2 0.42 -0.69 2.42; H3 -0.73 0.71 2.08; N4 -1.66 -1.55 0.93; H5 -2.23 -1.94 1.70; Si(s) 0.71 0.21 0.01; Si(s) -2.47 -0.48 -0.28; Si(s) -0.73 -2.62 -0.21"}}, "notes": ["No barrier was sought between the gas and its adsorbed state."], "run_times": ["a search for a fragment's poses with the learned potential PET-MAD (95 atoms): 158 s on 16 vCPUs (AMD EPYC).", "a search for a step's saddles with the learned potential PET-MAD (95 atoms): 1,624 s on 16 vCPUs (AMD EPYC).", "rev-vdW-DF2 search for a saddle and its ends in our DFT code, with the learned potential PET-MAD choosing the steps (95 atoms): 614 s on 16 vCPUs (Intel Xeon).", "rev-vdW-DF2 relaxation of a slab in our DFT code (90 atoms): 40 s on 16 vCPUs (AMD EPYC).", "rev-vdW-DF2 single point on a slab in our DFT code, with a search for lower electronic states, 3 runs (90 to 95 atoms): 27 to 823 s each on 16 vCPUs (AMD EPYC).", "r²SCAN+rVV10 single point on a slab in our DFT code, with a search for lower electronic states, 2 runs (90 to 95 atoms): 126 to 413 s each on 16 vCPUs (AMD EPYC).", "optB88-vdW single point on a slab in our DFT code, with a search for lower electronic states, 2 runs (90 to 95 atoms): 44 to 423 s each on 16 vCPUs (AMD EPYC).", "RPBE single point on a slab in our DFT code, with a search for lower electronic states, 2 runs (90 to 95 atoms): 29 to 366 s each on 16 vCPUs (AMD EPYC).", "searches for saddles and their ends with a learned potential, and not DFT (95 atoms): 21 s on one shared H100.", "rev-vdW-DF2 force constants of an adsorbate by finite differences in our DFT code (95 atoms): 755 s on 16 vCPUs (AMD EPYC)."]}